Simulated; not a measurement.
{"step": "SiHF3* → SiF3* + H*", "face": "Mo(111)", "about": "Part of a network of reactions for the thermal atomic layer deposition of Mo on itself. The slab was cut from the crystal at rev-vdW-DF2's lattice (a = 3.149 Å), and is 9.7 Å thick, with its lowest 50% of atoms held. In rev-vdW-DF2 its surface energy is 8% above that of the lowest face that was tried, (110). In rev-vdW-DF2's tests of this slab with Cl, CO and an adatom, a finer k-mesh than the energies' moved an energy of adsorption by up to 0.03 eV (1.5%), a wider cell (where the site was the same) by 0.010 eV (0.6%), and more held layers by 0.06 eV (3.7%), where the percentages are of those energies' mean size.", "method": "Plane-wave PAW DFT in our DFT code. rev-vdW-DF2 made the structures and vibrations, from starts that learned potentials proposed, and r²SCAN+rVV10, optB88-vdW and RPBE are single points on those structures. optB88-vdW is close kin to rev-vdW-DF2, so their agreement shows little, and RPBE has no dispersion, so it binds large fragments too weakly. A star marks what is adsorbed. Each fragment is alone in its cell on a clean face, where a film that grows is crowded and rough. Energies are electronic, with no zero-point energy unless they say so. The slab is Mo84, with its lowest 42 atoms held, in a cell of 1.20 nm² by 27.5 Å, with a dipole correction. Its k-mesh is 2×2 shifted for structures and 3×3 shifted for energies, which are extrapolated from a Gaussian smearing of 0.2 eV. Each energy had a search for lower electronic states. rev-vdW-DF2's also tested for a magnet, and the other methods have spin only where it found one. Wavenumbers are with the slab held still, so by the reduced mass the stretch of a bond to one of its atoms is too low, by up to about half where that atom is much the lighter. Reactants and products are each at their lowest found, and apart, from runs that aren't among those timed here. For a metal complex that any cycle doses, a whole silane, H2, O2, O3 and N2O, that is only among the forms in which it lands from the gas. Free molecules and solids were relaxed in rev-vdW-DF2 too, in cells and meshes of their own, and each method has one cutoff for them and the slab. Atoms count as bonded within 1.22 times the sum of their covalent radii plus 0.1 Å, and hollows of different stacking aren't told apart.", "search": "The learned potential PET-MAD began 18 scans and 40 guesses with the bonds half made, and refined the lowest, which it also tried at 24 other places. Another learned potential climbed from 32 copies of the lowest tops. DFT tried 3 of the lowest paths, and a lower one may exist. Moves between sites and conformers are taken to be faster than the step. One calculator jumped between all these structures, which is the likely cause of any warning on its trajectory's energy.", "known_errors": ["Against 15 barriers of small molecules on Ru, Rh, Ir and NiAl, derived from measurements (three are those of functionals that match molecular beams, one of them RPBE), the mean absolute error was 0.41 eV (46% of the mean size) in rev-vdW-DF2, 0.50 (55%) in r²SCAN+rVV10, 0.35 (39%) in optB88-vdW and 0.16 (18%) in RPBE. On average rev-vdW-DF2 put the 7 from the gas 0.56 eV (77%) too low, the 5 splittings on the surface 0.29 eV (31%) too low and the 3 recombinations 0.28 eV (22%) too high. In rev-vdW-DF2, 29 differences between them of over 0.2 eV (0.87 on average) were 58% off, and 86% had the right sign. So rev-vdW-DF2 missed our pass mark (0.2 eV and 25%, with differences under 50% off and 85% right in sign). RPBE met it. Trends between faces are barely tested. No measured case had a halogen, a precursor or a large ligand, or was on Mo or a silicide.", "A random 162 steps were searched again on PET-MAD alone, about three times as hard and from another seed. In rev-vdW-DF2 its top was over 0.1 eV lower (about 14% of a typical barrier) in 24, and that much higher in 11. Only 10 of the lower ones were converged saddles that lead to the products, and those were at most 0.5 eV lower.", "As a test of the program alone, VASP made r²SCAN+rVV10 single points on the same structures for 1099 steps of smaller fragments without spin. Its barriers differed from our DFT code's by a mean 0.004 eV (0.6% of their mean size), and by at most 0.03."], "outcome": "In DFT a rough band between a minimum of the reactants and one of the products showed no saddle above both, so the top is the highest minimum on it.", "top_above_the_reactants_eV": {"rev-vdW-DF2": 0.06, "r²SCAN+rVV10": 0.12, "optB88-vdW": 0.07, "RPBE": -0.07, "range": "0.19 eV, of values near zero (0.06 eV without RPBE)"}, "top_above_the_free_molecule_eV": {"rev-vdW-DF2": -0.26, "r²SCAN+rVV10": -0.38, "optB88-vdW": -0.32, "RPBE": 0.06, "range": "0.44 eV, 173% of their mean size (0.12 eV without RPBE)", "signs": "differ, but only by RPBE's"}, "reaction_energy_eV": {"rev-vdW-DF2": -1.92, "r²SCAN+rVV10": -2.23, "optB88-vdW": -1.74, "RPBE": -1.55, "range": "0.68 eV, 37% of their mean size (0.49 eV without RPBE)", "signs": "agree"}, "rates": {"about": "By transition-state theory, at kT/h over the highest in free energy of the top and the two sides, with no tunnelling, diffusion or count of equivalent paths. Where two fragments meet, a constant is per site, and is to be multiplied by both coverages. The adsorbate's atoms vibrate harmonically on a rigid slab, with imaginary modes and those under 50 cm⁻¹ raised to that, which understates the entropy of what is loosely bound.", "°C": [200, 300, 400], "forward": {"rev-vdW-DF2_zero_point_change_to_the_top_eV": 0.0, "rev-vdW-DF2_prefactor_over_the_top_at_300_°C_per_s": "1.4e+13", "log10_rate_constant_per_s": {"rev-vdW-DF2": [12.4, 12.6, 12.8], "r²SCAN+rVV10": [11.8, 12.1, 12.3], "optB88-vdW": [12.3, 12.5, 12.7], "RPBE": [13.0, 13.1, 13.1], "range": [1.2, 1.0, 0.8], "range_without_RPBE": [0.6, 0.5, 0.5]}}, "backward": {"rev-vdW-DF2_zero_point_change_to_the_top_eV": 0.09, "rev-vdW-DF2_prefactor_over_the_top_at_300_°C_per_s": "8.8e+14", "log10_rate_constant_per_s": {"rev-vdW-DF2": [-7.2, -3.2, -0.5], "r²SCAN+rVV10": [-11.2, -6.5, -3.3], "optB88-vdW": [-5.4, -1.8, 0.8], "RPBE": [-2.7, 0.4, 2.6], "range": [8.5, 6.9, 5.9], "range_without_RPBE": [5.8, 4.7, 4.1]}}, "from_the_gas": {"about": "Of an ideal gas that is trapped at every collision, and then either leaves or takes this step, on 15 sites a nm².", "collisions_per_site_and_s_at_10_Pa": [8700.0, 7900.0, 7300.0], "log10_chance_per_collision": {"rev-vdW-DF2": [-0.3, -0.4, -0.4], "r²SCAN+rVV10": [0.0, -0.1, -0.1], "optB88-vdW": [-0.1, -0.2, -0.2], "RPBE": [-4.1, -3.6, -3.2], "range": [4.1, 3.5, 3.1], "range_without_RPBE": [0.3, 0.3, 0.3]}}}, "in_rev-vdW-DF2": {"apart": {"SiHF3*": "no bond to the slab", "SiF3*": "F to 1 Mo (×3); Si to 7 Mo", "H*": "H to 2 Mo"}, "along_the_path": {"before": {"eV_against_the_top_on_the_structures_mesh": 0.0, "parting_Si2–H3_Å": 1.46, "bonded": "no bond to the slab"}, "top": {"eV_against_the_top_on_the_structures_mesh": 0.0, "parting_Si2–H3_Å": 1.46, "bonded": "no bond to the slab"}, "after": {"eV_against_the_top_on_the_structures_mesh": -1.55, "parting_Si2–H3_Å": 2.9, "bonded": "Si to 1 Mo; H to 2 Mo; F to 1 Mo (×2)"}}, "at_the_top": {"bonds_to_the_slab_Å": "none, and the nearest contact is 2.57 Å", "own_bonds_Å": {"F1–Si2": 1.58, "Si2–H3": 1.46, "Si2–F4": 1.61, "Si2–F5": 1.58}, "bader_charge_e": -0.07, "bader_charges_e": {"F1": -0.84, "Si2": 3.15, "H3": -0.64, "F4": -0.88, "F5": -0.85}, "work_function_eV": {"clean": 4.27, "with_it": 4.11}, "largest_move_of_a_slab_atom_Å": 0.03, "wavenumbers_cm-1": "11i 16 23 42 49 70 277 294 391 772 794 794 904 959 2307", "structure_Å": "F1 0.00 0.00 5.06; Si2 0.28 0.61 3.63; H3 1.71 0.81 3.41; F4 -0.32 -0.45 2.58; F5 -0.54 1.95 3.48"}}, "notes": ["SiHF3* is taken as it lands from the gas, with no full bond from its Si to the slab. A form with one may be much lower, and may be the one in which it lands on another face.", "In RPBE the reactant lies above the free molecule at this structure, so that method's rates here mean little.", "In RPBE the top lies below the reactants or the products, so the barrier is only the rise to the higher of those."], "doubts": ["Some of these results are doubtful; see the notes after them."], "notes_on_the_results": {"doubts": ["On PET-MAD the molecule broke as it landed in 68 of 112 tries, so it probably also has a faster way to split than this one."]}, "run_times": ["a search for a fragment's poses with the learned potential PET-MAD (89 atoms): 1,240 s on 16 vCPUs (Intel Xeon).", "a search for a step's saddles with the learned potential PET-MAD (89 atoms): 1,312 s on 16 vCPUs (Intel Xeon).", "rev-vdW-DF2 search for a saddle and its ends in our DFT code, with the learned potential PET-MAD choosing the steps (89 atoms): 1,978 s on 16 vCPUs (AMD EPYC).", "rev-vdW-DF2 relaxation of a slab in our DFT code (84 atoms): 71 s on 16 vCPUs (Intel Xeon).", "rev-vdW-DF2 single point on a slab in our DFT code, with a search for lower electronic states, 3 runs (84 to 89 atoms): 73 to 725 s each on 16 vCPUs (AMD EPYC, Intel Xeon).", "r²SCAN+rVV10 single point on a slab in our DFT code, with a search for lower electronic states, 2 runs (84 to 89 atoms): 220 to 372 s each on 16 vCPUs (AMD EPYC).", "optB88-vdW single point on a slab in our DFT code, with a search for lower electronic states, 2 runs (84 to 89 atoms): 70 to 110 s each on 16 vCPUs (AMD EPYC).", "RPBE single point on a slab in our DFT code, with a search for lower electronic states, 2 runs (84 to 89 atoms): 80 to 162 s each on 16 vCPUs (AMD EPYC, Intel Xeon).", "searches for saddles and their ends with a learned potential, and not DFT (89 atoms): 22 s on one shared H100.", "rev-vdW-DF2 force constants of an adsorbate by finite differences in our DFT code (89 atoms): 892 s on 16 vCPUs (AMD EPYC)."]}